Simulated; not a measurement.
{"material": "amorphous Hf₇₁Ti₁₄Al₉Zr₆ oxide", "nominal_atomic_percent": {"Al": 3.05, "Hf": 24.03, "O": 66.16, "Ti": 4.74, "Zr": 2.03}, "how_its_cells_were_made": "The learned potential PET-MAD-S 1.6 cooled 6 melts of about 100 atoms (starting temperature 4000 to 4400 K) at 88 to 98 K/ps, with its pressure corrected to DFT's, to 45% of their starting temperature, and then to 300 K in a few ps. VASP, in r²SCAN+rVV10 without spin, then relaxed each glass's atoms and volume at 0 K. Springs kept the hot anions from pairing. So fast a quench leaves more disorder than a real glass has, and the composition may really crystallise or unmix.", "cell": "Number 2 of 6. One cell's values scatter about the glass's.", "atoms_in_the_cell": {"Al": 4, "Hf": 24, "O": 66, "Ti": 4, "Zr": 2}, "structure": {"method": "A learned potential's quench, last relaxed in r²SCAN+rVV10 by our DFT code.", "cubic_cell_side_angstrom": 10.532, "positions_angstrom": {"Al": [[1.45, 8.55, 1.88], [1.21, 0.25, 4.09], [8.42, 0.1, 1.71], [3.76, 4.02, 10.46]], "Hf": [[2.54, 6.64, 9.39], [2.99, 5.05, 5.29], [10.21, 2.8, 3.77], [4.62, 0.33, 5.46], [4.91, 7.67, 5.73], [4.74, 9.82, 8.61], [6.02, 7.58, 0.01], [8.31, 1.22, 5.77], [9.77, 5.92, 1.94], [8.23, 5.79, 5.16], [7.65, 8.64, 7.44], [9.92, 1.68, 8.53], [9.66, 8.96, 4.58], [2.23, 0.97, 0.25], [3.02, 2.61, 3.4], [0.27, 7.22, 7.04], [6.63, 4.81, 1.46], [5.28, 1.69, 1.18], [10.46, 8.74, 9.97], [6.69, 2.33, 8.85], [5.78, 5.18, 7.88], [1.87, 10.13, 7.3], [9.01, 5.43, 9.14], [3.09, 6.27, 2.24]], "O": [[6.64, 8.99, 9.23], [9.37, 1.6, 2.05], [2.52, 0.39, 5.23], [4.43, 0.99, 3.36], [4.19, 5.28, 9.19], [6.54, 7.05, 7.02], [5.13, 3.19, 7.79], [5.6, 3.33, 2.52], [7.94, 1.12, 7.8], [9.03, 7.55, 5.91], [9.75, 4.54, 4.77], [5.47, 0.92, 9.69], [6.65, 7.27, 4.44], [5.66, 3.45, 0.04], [1.07, 9.99, 0.85], [3.96, 0.87, 7.29], [6.9, 6.12, 9.55], [3.8, 6.68, 4.27], [1.24, 5.97, 5.78], [2.8, 10.38, 9.21], [3.33, 2.66, 1.33], [3.19, 8.42, 2.33], [6.81, 0.74, 1.73], [7.56, 6.77, 1.47], [7.46, 4.89, 3.32], [1.44, 1.49, 2.87], [10.51, 10.28, 8.57], [2.45, 4.07, 7.08], [3.93, 0.1, 1.08], [9.24, 7.77, 8.49], [8.52, 4.47, 0.6], [9.71, 2.45, 6.58], [4.28, 7.99, 9.57], [0.77, 9.26, 3.37], [9.0, 9.48, 0.53], [8.32, 9.8, 5.9], [1.43, 1.67, 7.61], [5.88, 9.63, 6.82], [2.86, 4.6, 3.21], [9.09, 7.16, 3.48], [2.6, 5.28, 0.51], [8.23, 9.56, 3.17], [10.1, 0.7, 4.63], [8.19, 2.51, 4.23], [0.61, 9.05, 6.03], [9.32, 5.5, 7.07], [1.68, 7.75, 0.24], [8.42, 2.02, 10.09], [3.03, 2.68, 9.51], [9.88, 6.65, 0.13], [1.04, 6.78, 2.42], [1.43, 3.25, 4.83], [3.58, 8.92, 6.79], [7.5, 4.1, 8.41], [0.49, 1.95, 10.38], [5.02, 6.07, 1.34], [10.45, 3.97, 2.12], [0.92, 5.82, 8.43], [5.93, 8.69, 1.8], [1.52, 8.23, 8.29], [10.13, 3.74, 8.84], [6.28, 1.51, 5.5], [4.26, 5.95, 6.63], [6.69, 4.67, 5.87], [4.92, 9.23, 4.32], [4.2, 3.25, 5.01]], "Ti": [[3.2, 2.56, 7.75], [9.65, 2.79, 0.72], [7.32, 7.92, 2.92], [4.51, 9.63, 2.54]], "Zr": [[0.37, 4.13, 6.74], [6.29, 3.31, 4.43]]}}, "density": {"method": "The volume that VASP's r²SCAN+rVV10 gave after the learned potential's quench.", "known_error": "It was 4% from the measured density (root mean square) in 45 oxide glasses and dense films.", "g_per_cm3": 8.27}, "thermal_conductivity": {"method": "Calculated by the harmonic theory of Allen and Feldman, in r²SCAN+rVV10 without spin, by our plane-wave PAW DFT code. That relaxed the cell's atoms again at its volume, to 0.003 eV/Å, and found its force constants by perturbation theory, at 500 eV and Γ. They were interpolated to 4×4×4 wavevectors, with the long-ranged forces of the Born charges. A mode's diffusivity sums its couplings to the others by the heat flux, and we gave that sum's delta function a Gaussian's standard deviation of 1.2 meV, which is four spacings of the lower half of the modes. The modes have Bose–Einstein statistics, and the structure is frozen at every temperature. Anharmonicity, the long free paths of sound waves, any electrons' heat and a film's interfaces are left out.", "known_error": "It usually reads low, and it failed its check on films. For about 55 bulk oxide glasses at room temperature, it gave a median 0.8 of the measured value, and 0.65 to 1.1 for eight in ten. About a quarter of those were measured as diffusivities, which we multiplied by our own heat capacities. For 19 oxide and nitride films the median was 0.8 too, but that range was 0.5 to 1.6, and it predicted the changes between one laboratory's films no better than assuming none. In–Zn and In–Ga–Zn oxides read 0.45 to 0.75, and no oxide of Hf or Zr could be checked. Other temperatures are nearly unchecked, and the cold values can be much lower still, as Si₃N₄'s was at 100 K.", "at_300_k_w_per_m_k": 0.923, "along_x_y_and_z_at_300_k_w_per_m_k": [0.897, 0.953, 0.918], "by_temperature_w_per_m_k": {"100 K": 0.425, "150 K": 0.606, "200 K": 0.746, "250 K": 0.848, "300 K": 0.923, "400 K": 1.02, "500 K": 1.07, "600 K": 1.1}}, "dielectric_response": {"method": "Perturbation theory in r²SCAN+rVV10 by our DFT code, on a shifted 2×2×2 mesh, with the ions' part from the harmonic modes at Γ. One soft mode can dominate that part in a cell.", "known_error": "These weren't themselves checked against measurements. In 356 oxide cells both constants were a median 2% above those of a method in VASP, whose static constant erred by about 25% against measured oxides. That one was 1.6 to 1.8 times too high for five of nine films with much La or Zr, and only 0.4 to 0.6 of the four highest measured constants, those of Nb₂O₅, SrTa₂O₆, LaLuO₃ and a bismuth borate.", "electronic_dielectric_constant": 4.48, "static_dielectric_constant": 19.9, "mean_born_charges_e": {"Al": 3.15, "Hf": 5.05, "O": -2.47, "Ti": 4.73, "Zr": 4.97}}, "run_times": ["r²SCAN+rVV10 relaxation, perturbation theory with a field and Allen–Feldman sums in our DFT code (100 atoms): 731 s on 16 vCPUs (AMD EPYC)."]}